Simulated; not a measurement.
{"formula": "YCo6P4", "space_group": "P-6m2", "property": "magnetocrystalline anisotropy and orbital moments", "method": {"name": "r²SCAN with spin–orbit coupling, in the projected form, by second variation, summed by tetrahedra, without the spins' canting", "program": "dft", "known_error": "On 20 ferromagnetic metals in our tests, given their measured structures and orders, it had the measured easy direction for 16 and the anisotropy constant within a factor of two for 10, but another order can reverse its sign. r²SCAN has no unique form for spins that can tilt. On 60 random magnets with small cells, in the DFT code but with smearing, older PAW data and coarser k-meshes, the spin–orbit part in its multicollinear form, which we trust less, differed from the projected form's by a median of 21%, and had the other sign for 6."}, "notes": ["The anisotropy is for 0 K, and includes the dipolar energy. We haven't tested the orbital moments against measurements.", "The remaining notes are on the crystal's structure and ground state.", "r²SCAN puts the magnetic metals Cr, Fe and Co too low in energy beside many of their compounds, so one that has been made can seem unstable, most of all where that element is among its competing phases.", "r²SCAN can give a metal moments that are too large, or that the real one lacks, and can choose the wrong order."], "caution": "Some of these results are doubtful; see the notes after them.", "values": {"anisotropy_constant_MJ_per_m3": 0.093, "anisotropy_energy_meV_per_magnetic_atom": 0.012, "easy_axis": "a", "hard_axis": "c", "direction_is_clear_of_the_k_point_error": true, "orbital_moments_μB": {"spins along a": {"Co1": 0.016, "Co2": 0.021}, "spins along [120]": {"Co1": 0.012, "Co2": 0.02}}}, "structure": {"cell": {"a": 6.495, "c": 3.528}, "sites": [["Y", "1a", 0, 0, 0], ["Co", "3j", 0.533, 0.467, 0], ["Co", "3k", 0.203, 0.797, 0.5], ["P", "1c", "1/3", "2/3", 0], ["P", "3k", 0.8098, 0.1902, 0.5]], "relaxed_in": "r²SCAN", "starting_structure": "a calculated one from the Alexandria database"}, "ground_state": {"method": "r²SCAN", "program": "dft", "energy_above_hull_meV_per_atom": 33, "magnetic_order": "antiferromagnetic"}, "notes_on_the_results": {"notes": ["In the calculated order, spins are parallel out to 2.54 Å, and opposed in 2/3 of the Co1–Co1 pairs at 2.60 Å and in none of the Co1–Co2 pairs at 2.65 Å. An element's sites are numbered as they come in the structure. The real crystal's pattern can be another.", "Spin–orbit coupling is added to the collinear state by second variation. In r²SCAN the spin moments within atomic spheres are Co1 ±0.80 and ±0.60; Co2 ±0.76 and ±0.66 μB.", "The easiest direction is a. Spins along [120] cost 0.0125 meV per magnetic atom more, and along c, the hardest, 0.0207. The barrier between the first two is K = 0.093 MJ/m³, to within about 0.028 from the k-points and how they are summed. The order has less symmetry than the crystal, and this is for the domain whose spins are reversed by the shortest step along [110] and kept by that along a.", "In meV per magnetic atom, the energy along [120] less that along a is made of +0.0004 from spin–orbit coupling in second variation with smearing, +0.0075 from removing the smearing and +0.0045 from the dipolar fields between the atoms (without a sample's shape). Half the change in each element's spin–orbit energy is Y −0.0010, Co +0.0009, P +0.0007. That splits what two elements cause together equally between them, and would add up to the first part if second order were exact. The shares leave out what removing the smearing adds, so they are at best a rough guide to which element causes the anisotropy.", "Orbital moments are means over a site's atoms, projected on orthogonalised (Löwdin) atomic orbitals, in second variation, and positive where parallel to the atom's spin.", "The elements' parts nearly cancel, so second variation may be far off a self-consistent result.", "The dipolar part is summed over the spin density of the run without spin–orbit coupling. It leaves out each atom's field on itself, taking an atom to be all the points that lie nearest to it.", "In its projected form, r²SCAN sees the spin density only along the direction that is being tested, so a tilt of the spins away from that direction has no exchange field. Symmetry lets the spins cant when they lie along some of these directions. The projected form leaves out the energy of that canting, which can exceed the whole anisotropy, and reverse its sign.", "The finest k-mesh has 1,296 points. The directions' energies are summed on it by tetrahedra, which have no smearing but converge more slowly with the k-mesh. The density, the spin and orbital moments and the elements' shares have a Gaussian smearing of 0.1 eV. The PAW data and the cutoff, of 561 eV, are the defaults of the DFT code."]}, "run_times": {"this_property": ["r²SCAN single point (22 atoms, 162 k-points, spin-polarised): 57 s on 8 vCPUs (Intel Xeon).", "NumPy and SciPy, dipolar sum over the spin density: 8 s on 8 vCPUs (Intel Xeon).", "r²SCAN single point with force-theorem magnetic anisotropy, continued from the converged state (22 atoms, 162 k-points, 1,296-point k-mesh for the non-self-consistent bands, spin-polarised): 13 min on 8 vCPUs (Intel Xeon).", "Together these used 1.8 vCPU-hours."]}}